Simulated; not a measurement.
{"formula": "LaNiAl5", "space_group": "P4/mmm", "property": "electric field gradients and quadrupole couplings", "method": {"name": "r²SCAN", "program": "our DFT code", "known_error": "In our tests on 74 crystals, 83 quadrupole couplings of various elements lay typically 10% from the measured ones, and within 25% four times in five, though small ones can be far off."}, "notes": ["The gradients are for atoms at rest. Vzz is the tensor's principal value of largest size. A coupling is the size of eQVzz/h, for the isotope's tabulated quadrupole moment Q (Stone, IAEA, INDC(NDS)-0833, 2021). A site's number counts its element's sites in the structure's order.", "The gradient at Ni is less sure than the known error says. In our repeats of gradients over 0.3 × 10²¹ V/m² that passed our other checks, our DFT code's and VASP's sizes differed by over a quarter at 17 of 48 sites of Ni and 12 of 44 of Ir, against 4% of all others."], "caution": "Some of these results are doubtful; see the notes after them.", "structure": {"cell": {"a": 4.299, "c": 7.019}, "sites": [["La", "1a", 0, 0, 0], ["Ni", "1b", 0, 0, 0.5], ["Al", "1c", 0.5, 0.5, 0], ["Al", "4i", 0, 0.5, 0.3141]], "relaxed_in": "r²SCAN", "starting_structure": "a calculated one from the Open Quantum Materials Database"}, "values": {"sites": {"La": {"Vzz_1e21_V_per_m2": 3.64, "asymmetry": 0.0, "isotope": "139La", "quadrupole_coupling_size_MHz": 18.1, "highest_NQR_line_MHz": 3.89}, "Ni": {"Vzz_1e21_V_per_m2": -1.51, "asymmetry": 0.0, "isotope": "61Ni", "quadrupole_coupling_size_MHz": 5.93, "highest_NQR_line_MHz": 2.97}, "Al1": {"Vzz_1e21_V_per_m2": 1.72, "asymmetry": 0.0, "Vzz_axis": "along c", "isotope": "27Al", "quadrupole_coupling_size_MHz": 6.08, "highest_NQR_line_MHz": 1.82}, "Al2": {"Vzz_1e21_V_per_m2": 3.82, "asymmetry": 0.19, "Vzz_axis": "at right angles to c", "isotope": "27Al", "quadrupole_coupling_size_MHz": 13.6, "highest_NQR_line_MHz": 4.04}}}, "ground_state": {"method": "r²SCAN", "program": "our DFT code", "energy_above_hull_meV_per_atom": 131, "magnetic_order": "none"}, "notes_on_the_results": {"notes": ["By Löwdin's projections, Al1's p orbital along the axis of Vzz holds 0.64 electrons, and the two across it 0.70 each on average; Al2's p orbital along the axis of Vzz holds 0.55 electrons, and the two across it 0.77 each on average. These counts move charge from anions to cations, so they compare only between sites with like neighbours, and to about 0.03 electron. In our tests such counts followed large changes of a gradient, but not always those of about 10%.", "At La and Ni, a coarser mesh of k-points may change the gradient by up to a quarter, or by 0.04 × 10²¹ V/m² where it is small."]}, "run_times": {"this_property": ["Our DFT code, r²SCAN single point with electric field gradients (7 atoms, 3,072 k-points): 8 s on 16 vCPUs (Intel Xeon).", "Our DFT code, r²SCAN single point with electric field gradients (7 atoms, 1,440 k-points): 26 s on 4 vCPUs (Intel Xeon).", "Our DFT code, r²SCAN single point (7 atoms, 640 k-points): 17 s on 4 vCPUs (Intel Xeon).", "Together these used 5.0 vCPU-minutes."]}}